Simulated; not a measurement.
{"formula": "Y2RuAlC", "space_group": "P4/mmm", "property": "Bader charges", "method": {"name": "r²SCAN, with Bader's analysis of the density", "program": "our DFT code", "known_error": "In our tests on over 100 crystals, our DFT code's and VASP's mean charges of an element differed by 0.01 e in the median, and by about 0.3 e at most, in perchlorates, where our DFT code's match a calculation with all the electrons."}, "notes": ["A Bader charge is not an oxidation state: in a salt it's usually smaller, and in an alloy it also counts how the atoms share the space.", "Our own script averages the atoms' charges, and gives any maximum of the density on a bond between two like atoms of a non-metal or metalloid to those atoms.", "Electrons between the atoms, as in an electride, count as an atom's unless the density has a maximum there."], "values": {"mean_charges_e": {"Y": 1.63, "Ru": -0.65, "Al": -1.06, "C": -1.56}, "mean_basin_volumes_Å3": {"Y": 15.5, "Ru": 23.7, "Al": 28.2, "C": 12.6}}, "structure": {"cell": {"a": 4.951, "c": 3.897}, "sites": [["Y", "2e", 0, 0.5, 0.5], ["Ru", "1a", 0, 0, 0], ["Al", "1c", 0.5, 0.5, 0], ["C", "1b", 0, 0, 0.5]], "relaxed_in": "r²SCAN", "starting_structure": "a calculated one from the Alexandria database"}, "ground_state": {"method": "r²SCAN", "program": "our DFT code", "energy_above_hull_meV_per_atom": 95, "magnetic_order": "none"}, "run_times": {"this_property": ["Our DFT code, r²SCAN single point with Bader charges (5 atoms, 882 k-points): 11 s on 4 vCPUs (AMD EPYC)."]}}